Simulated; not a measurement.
{"material": "amorphous SiO₂/largely crystalline HfO₂ with an oxide layer of Pm, at 3.6×10¹⁴ cations/cm²", "family": "thinner and thicker dipole layers between amorphous silica and largely crystalline hafnia", "design": {"dopant": "Pm", "codopant": null, "share": 50, "cations": 4}, "added_cations_1e14_per_cm2": {"Pm": 3.63}, "method": "Learned potentials made this structure. NEP89 quenched the two films, and PET-MAD relaxed them, and then, with every mass set to 25 u, melted the middle of the stack at 5000 K, held it at 3200 K for 4.5 ps, cooled it to 1400 K in 9 ps and then to 100 K, and relaxed it. r²SCAN in our DFT code at 500 eV (PAW, Γ point, dipole correction) then relaxed it for up to 12 steps, towards 0.12 eV/Å. Atoms tagged 0 stayed where the potentials put them, and those tagged 2 moved as one body. The undoped stacks' and crystalline oxides' values were calculated beforehand in our DFT code, with the same PAW files. A threshold shift is the vacuum step of a blank, which is the same stack with a layer of HfO₂, less this stack's. The learned potential is poor for open 4f shells, so it melted La in place of Pm, and only the DFT relaxation tells the two apart. There Pm is trivalent, with its 4f electrons held in the core, so their levels are left out of the gap. The blank's layer has as many cations as this one. What HSE06 adds to the blank is taken from a blank with eight. No cell was tested for whether bonds still join the silica to the hafnia.", "check_against_measurements": "At this dose the method failed its check. With La, Al and Y, mean shifts from the blank were 0.165 V off, where predicting no shift gives 0.166, though the three came out in the measured order. From the stack with no layer, which wasn't the check's zero, they were 0.05 V off. The measured values were interpolated or scaled from other doses, and the other elements and quantities are unchecked at this one. No measured shift was compared for Pm.", "limits": "There is no silicon channel, gate metal or fixed charge, and the layer was put at the interface by hand. The potentials have no explicit long-range electrostatics. PET-MAD's energies favour large dipoles more than r²SCAN's do, so it probably exaggerates differences between layers. The slab's free faces can set its gap. The melt's height is fixed by an assumed volume for each oxide, which the added thickness mostly repeats.", "note": "This is one small glass. Its step scatters from glass to glass by 0.6 to 1.2 V, depending on the layer, so only the mean of many is a prediction. A state's shares are as our DFT code divides it among the atoms, and another division would give other shares.", "caution": "Some of these results are doubtful; see the notes after them.", "zero_of_the_shifts": "The blank only adds HfO₂ to HfO₂, which should shift nothing, yet its vacuum step lies 0.21 ± 0.05 V from that of the stack with no layer, for an unknown cause. So the zero of these shifts is unsure by about that much, and those from the blank were mostly more negative than the measured ones.", "threshold_shift_of_all_cells_V": {"mean": -0.421, "standard_error": 0.082, "cells": 128, "mean_from_the_stack_with_no_layer": -0.207}, "r2SCAN": {"vacuum_step_hafnia_less_silica_eV": -0.675, "slab_gap_eV": 3.939, "highest_filled_state_shares": {"Si": 0.0, "O": 0.94, "Hf": 0.03, "Pm": 0.02}, "lowest_empty_state_shares": {"Si": 0.0, "O": 0.39, "Hf": 0.61, "Pm": 0.0}, "threshold_shift_V": -0.663, "largest_force_left_eV_per_angstrom": 0.182, "dopants": {"Pm": {"effective_coordination_number": 5.13, "oxygen_bond_angstrom": 2.35, "share_of_its_oxygens_on_Si": 0.35, "share_of_its_oxygens_on_Hf": 0.76}}, "Si_O_Si_bridges": 45, "oxygens_on_one_Si": 6, "O_O_bonds": 0}, "structure_from_the_learned_potentials": {"cell_angstrom": [10.5, 10.5, 28.0], "elements": "Si O O O O Si Si O O O Si O Si O O Si Si O Si Si O O O O O O O Si O O Si O O O O O O O Si O Si Si O O Si O Si O O O O Si O O O O Si O O O Si O O Si O O Si O O Si Si Si O O O O Hf O O Hf Hf O O O O O Hf O O O O O Hf O O O Hf O O O O O O Hf O O Hf Hf Hf O O O O O Hf O O Hf Hf Hf O O Hf O O Hf O O O O Hf Hf O O Hf O Hf O Hf Hf O Hf Hf O O O Pm O Pm Pm O O O Pm", "tags": "1111101001001000110101010100110100111100100110101001001000011110010110111121112112111211121211222122111121221212211111122222212121221122221222221111111111", "positions_angstrom": [[8.607, 4.645, 11.531], [4.762, 5.686, 12.142], [4.167, 8.22, 11.932], [7.25, 8.602, 15.593], [8.898, 4.533, 13.144], [1.683, 9.349, 5.906], [9.171, 6.981, 9.603], [3.358, 4.165, 8.501], [4.925, 0.256, 5.663], [6.67, 7.445, 11.682], [9.61, 0.079, 6.09], [5.833, 0.377, 8.13], [3.098, 1.927, 11.479], [0.012, 7.313, 8.782], [5.95, 8.423, 5.334], [5.747, 9.278, 8.4], [8.241, 1.958, 10.02], [2.948, 3.516, 11.772], [7.364, 8.308, 6.178], [6.087, 1.14, 12.092], [2.105, 6.207, 7.749], [0.718, 4.268, 12.679], [8.967, 1.576, 5.912], [4.078, 5.798, 15.692], [4.511, 8.769, 7.455], [5.524, 8.971, 9.911], [7.072, 8.589, 7.761], [4.584, 9.181, 5.86], [9.092, 0.65, 10.41], [1.954, 1.055, 12.24], [1.116, 0.447, 8.211], [4.473, 1.408, 12.161], [8.209, 4.13, 6.602], [3.106, 8.949, 5.183], [7.021, 4.868, 11.573], [2.357, 6.207, 12.225], [6.782, 1.737, 10.746], [6.198, 10.009, 12.189], [8.014, 2.541, 6.834], [8.266, 6.064, 8.502], [6.311, 6.028, 12.447], [0.682, 6.831, 7.377], [0.907, 7.991, 6.299], [9.037, 8.534, 10.188], [5.685, 8.691, 11.468], [1.533, 2.036, 8.196], [10.039, 9.831, 10.509], [8.243, 2.182, 8.406], [1.532, 4.976, 10.127], [2.145, 10.183, 7.218], [6.48, 2.259, 6.426], [1.02, 10.456, 13.122], [10.131, 0.107, 7.648], [10.202, 5.732, 6.721], [6.572, 1.635, 13.52], [7.892, 6.78, 6.009], [8.597, 5.654, 6.953], [3.987, 2.076, 7.236], [8.492, 9.428, 5.77], [9.314, 5.957, 10.866], [1.865, 4.707, 11.699], [3.628, 6.516, 9.898], [8.92, 3.266, 10.74], [5.31, 1.259, 6.867], [0.48, 10.253, 5.212], [3.352, 1.828, 9.872], [3.064, 2.584, 8.434], [0.919, 10.207, 9.66], [0.023, 0.664, 14.192], [2.675, 5.5, 9.069], [3.729, 6.718, 11.507], [10.323, 4.89, 13.912], [2.384, 0.325, 16.913], [3.673, 2.688, 18.768], [1.998, 9.312, 21.004], [8.717, 0.486, 16.85], [5.758, 7.231, 15.564], [6.261, 5.958, 17.054], [8.997, 9.312, 21.002], [3.755, 9.313, 17.494], [2.194, 6.652, 18.637], [3.749, 8.985, 22.816], [5.297, 0.424, 17.002], [3.744, 0.138, 19.152], [0.238, 0.508, 18.991], [1.994, 1.339, 20.802], [0.152, 4.422, 17.077], [9.359, 8.436, 17.64], [3.786, 5.415, 18.954], [5.497, 4.06, 21.002], [0.293, 5.75, 19.065], [8.998, 4.064, 21.006], [5.586, 6.822, 18.773], [5.561, 8.364, 17.454], [3.747, 1.293, 22.756], [0.246, 6.545, 22.767], [3.749, 10.424, 21.286], [10.411, 3.84, 15.144], [7.248, 6.544, 22.762], [1.999, 4.063, 21.001], [1.956, 8.168, 17.196], [7.216, 0.14, 19.107], [3.742, 7.931, 19.013], [5.414, 1.695, 18.608], [0.25, 3.734, 22.815], [7.305, 7.946, 19.028], [5.497, 7.839, 22.392], [0.247, 10.426, 21.287], [7.323, 4.159, 17.464], [7.246, 3.734, 22.817], [1.576, 3.029, 17.499], [0.247, 8.987, 22.815], [8.995, 1.34, 20.805], [3.452, 2.799, 15.404], [3.558, 4.044, 16.908], [7.176, 2.646, 18.889], [5.434, 3.366, 17.266], [8.844, 1.421, 18.686], [8.917, 6.767, 18.701], [8.997, 7.84, 22.393], [8.999, 6.591, 20.808], [3.749, 6.543, 22.764], [5.497, 2.588, 22.392], [5.495, 1.339, 20.806], [0.247, 1.293, 22.759], [2.106, 1.445, 18.617], [7.246, 8.985, 22.817], [7.651, 3.344, 15.758], [5.495, 6.587, 20.809], [8.949, 5.581, 17.108], [8.998, 2.588, 22.391], [1.997, 7.841, 22.396], [9.413, 3.174, 17.992], [7.279, 5.42, 19.246], [0.248, 5.178, 21.293], [5.498, 9.31, 21.0], [3.748, 5.177, 21.291], [7.248, 1.292, 22.763], [7.461, 9.317, 17.422], [7.248, 5.175, 21.29], [1.996, 6.591, 20.811], [1.998, 2.588, 22.388], [7.249, 10.426, 21.289], [3.747, 3.734, 22.816], [6.53, 6.238, 13.992], [0.227, 6.341, 14.369], [0.31, 9.818, 16.312], [0.102, 9.662, 12.012], [8.648, 2.081, 14.482], [2.378, 7.107, 14.89], [4.177, 8.652, 15.427], [1.874, 9.466, 14.065], [1.88, 5.525, 16.94], [4.327, 0.924, 14.915]]}, "structure_after_r2SCAN": {"cell_angstrom": [10.5, 10.5, 28.0], "elements": "Si O O O O Si Si O O O Si O Si O O Si Si O Si Si O O O O O O O Si O O Si O O O O O O O Si O Si Si O O Si O Si O O O O Si O O O O Si O O O Si O O Si O O Si O O Si Si Si O O O O Hf O O Hf Hf O O O O O Hf O O O O O Hf O O O Hf O O O O O O Hf O O Hf Hf Hf O O O O O Hf O O Hf Hf Hf O O Hf O O Hf O O O O Hf Hf O O Hf O Hf O Hf Hf O Hf Hf O O O Pm O Pm Pm O O O Pm", "tags": "1111101001001000110101010100110100111100100110101001001000011110010110111121112112111211121211222122111121221212211111122222212121221122221222221111111111", "positions_angstrom": [[8.705, 4.662, 11.549], [4.882, 5.708, 12.208], [4.236, 8.201, 11.974], [7.547, 9.276, 15.377], [9.128, 4.558, 13.116], [1.683, 9.349, 5.906], [9.168, 6.996, 9.602], [3.358, 4.165, 8.501], [4.925, 0.256, 5.663], [6.679, 7.421, 11.356], [9.61, 0.079, 6.09], [5.833, 0.377, 8.13], [3.194, 1.906, 11.436], [0.012, 7.313, 8.782], [5.95, 8.423, 5.334], [5.747, 9.278, 8.4], [8.269, 1.983, 10.018], [3.156, 3.514, 11.681], [7.364, 8.308, 6.178], [6.165, 1.112, 12.097], [2.105, 6.207, 7.749], [0.907, 4.063, 12.598], [8.967, 1.576, 5.912], [4.408, 6.502, 15.654], [4.511, 8.769, 7.455], [5.388, 9.094, 9.905], [7.072, 8.589, 7.761], [4.584, 9.181, 5.86], [9.134, 0.68, 10.376], [2.009, 1.082, 12.178], [1.116, 0.447, 8.211], [4.54, 1.359, 12.167], [8.209, 4.13, 6.602], [3.106, 8.949, 5.183], [7.13, 4.884, 11.699], [2.449, 6.164, 12.242], [6.821, 1.739, 10.75], [6.32, 9.983, 12.162], [8.014, 2.541, 6.834], [8.266, 6.064, 8.502], [6.428, 6.154, 12.397], [0.682, 6.831, 7.377], [0.907, 7.991, 6.299], [9.048, 8.558, 10.17], [5.716, 8.709, 11.413], [1.533, 2.036, 8.196], [10.049, 9.847, 10.494], [8.243, 2.182, 8.406], [1.562, 4.962, 10.141], [2.145, 10.183, 7.218], [6.48, 2.259, 6.426], [0.984, 10.592, 13.072], [10.131, 0.107, 7.648], [10.202, 5.732, 6.721], [6.634, 1.701, 13.503], [7.892, 6.78, 6.009], [8.597, 5.654, 6.953], [3.987, 2.076, 7.236], [8.492, 9.428, 5.77], [9.362, 5.98, 10.854], [2.022, 4.664, 11.678], [3.676, 6.467, 9.922], [8.951, 3.298, 10.708], [5.31, 1.259, 6.867], [0.48, 10.253, 5.212], [3.403, 1.78, 9.832], [3.064, 2.584, 8.434], [0.936, 10.192, 9.646], [0.04, 0.953, 14.054], [2.675, 5.5, 9.069], [3.82, 6.685, 11.534], [10.581, 4.644, 13.867], [2.734, 0.961, 16.658], [4.02, 3.299, 18.608], [2.358, 9.949, 20.788], [9.052, 1.071, 16.674], [6.043, 7.891, 15.358], [6.694, 6.643, 16.817], [9.357, 9.949, 20.787], [4.067, 9.898, 17.272], [2.507, 7.26, 18.462], [4.109, 9.623, 22.601], [5.638, 1.106, 16.76], [4.093, 0.752, 18.919], [0.596, 1.119, 18.744], [2.354, 1.976, 20.587], [0.477, 4.931, 16.639], [9.717, 9.012, 17.395], [4.123, 6.035, 18.773], [5.858, 4.698, 20.787], [0.63, 6.408, 18.914], [9.358, 4.701, 20.79], [5.94, 7.431, 18.548], [5.895, 9.013, 17.259], [4.107, 1.93, 22.541], [0.606, 7.182, 22.552], [4.109, 11.062, 21.07], [10.57, 3.593, 15.084], [7.608, 7.181, 22.546], [2.359, 4.701, 20.785], [2.228, 8.767, 17.005], [7.57, 0.765, 18.884], [4.072, 8.536, 18.78], [5.773, 2.334, 18.413], [0.61, 4.371, 22.6], [7.668, 8.547, 18.82], [5.857, 8.477, 22.177], [0.607, 11.064, 21.071], [7.689, 4.769, 17.204], [7.606, 4.371, 22.602], [1.92, 3.687, 17.39], [0.607, 9.625, 22.6], [9.355, 1.977, 20.59], [3.749, 3.518, 15.269], [3.882, 4.675, 16.832], [7.54, 3.27, 18.677], [5.767, 4.062, 17.169], [9.197, 2.078, 18.5], [9.285, 7.328, 18.47], [9.357, 8.477, 22.178], [9.359, 7.228, 20.593], [4.109, 7.181, 22.549], [5.857, 3.226, 22.176], [5.855, 1.976, 20.59], [0.607, 1.931, 22.543], [2.459, 2.063, 18.416], [7.606, 9.622, 22.601], [7.851, 3.882, 15.519], [5.855, 7.224, 20.593], [9.35, 6.158, 16.859], [9.358, 3.226, 22.176], [2.357, 8.478, 22.181], [9.738, 3.797, 17.736], [7.642, 6.034, 19.018], [0.608, 5.816, 21.078], [5.859, 9.948, 20.785], [4.108, 5.815, 21.076], [7.608, 1.93, 22.548], [7.818, 9.89, 17.246], [7.608, 5.813, 21.075], [2.356, 7.228, 20.596], [2.358, 3.226, 22.173], [7.609, 11.064, 21.074], [4.107, 4.372, 22.601], [6.722, 6.739, 13.831], [0.681, 5.958, 14.561], [0.664, 10.421, 16.225], [0.103, 9.717, 12.004], [8.613, 2.14, 14.628], [2.575, 7.525, 14.926], [4.401, 9.264, 15.238], [1.715, 9.601, 14.124], [2.18, 6.126, 16.784], [4.52, 1.577, 14.865]]}, "notes_on_the_results": {"known_limit": "Where our DFT code holds a lanthanide's 4f shell in the core, it uses pslibrary's PAW files with an added f projector. That projector was set by agreement with VASP, so a repeat in VASP isn't wholly independent. "}, "run_times": ["melt and quench of 2 cells with the learned potential PET-MAD, 64 runs (154 atoms): 2,827 to 5,290 s each on 4 vCPUs (AMD EPYC).", "r²SCAN relaxation in our DFT code, 128 runs (154 atoms): 116 to 854 s each on 16 vCPUs (AMD EPYC, Intel Xeon).", "HSE06 single point in our DFT code, 4 runs (154 atoms): 492 to 603 s each on 16 vCPUs (AMD EPYC)."]}